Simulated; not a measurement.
{"formula": "V3W2Cr4", "space_group": "P-3m1", "property": "Bader charges", "method": {"name": "r²SCAN, with Bader's analysis of the density", "program": "our DFT code", "known_error": "In our tests on over 100 crystals, our DFT code's and VASP's mean charges of an element differed by 0.01 e in the median, and by about 0.3 e at most, in perchlorates, where our DFT code's match a calculation with all the electrons."}, "notes": ["Sites are numbered by element in the order of the structure's list, and are given only where an element's atoms differ by 0.05 e or more.", "A Bader charge is not an oxidation state: in a salt it's usually smaller, and in an alloy it also counts how the atoms share the space.", "Our own script averages the atoms' charges, and gives any maximum of the density on a bond between two like atoms of a non-metal or metalloid to those atoms.", "Electrons between the atoms, as in an electride, count as an atom's unless the density has a maximum there.", "The values leave out spin–orbit coupling.", "The remaining notes are on the crystal's structure and ground state.", "r²SCAN puts the magnetic metals Cr, Fe and Co too low in energy beside many of their compounds, so one that has been made can seem unstable, most of all where that element is among its competing phases."], "structure": {"cell": {"a": 4.175, "c": 7.718}, "sites": [["V", "1a", 0, 0, 0], ["V", "2d", "1/3", "2/3", 0.4373], ["W", "2d", "1/3", "2/3", 0.78], ["Cr", "2c", 0, 0, 0.339], ["Cr", "2d", "1/3", "2/3", 0.1112]], "relaxed_in": "r²SCAN", "starting_structure": "a calculated one from the Alexandria database"}, "values": {"mean_charges_e": {"V": 0.66, "W": -0.8, "Cr": -0.09}, "charges_of_unlike_sites_e": {"V1": 0.77, "V2": 0.6, "Cr1": -0.14, "Cr2": -0.05}, "mean_basin_volumes_Å3": {"V": 10.5, "W": 18.3, "Cr": 12.0}}, "ground_state": {"method": "r²SCAN", "program": "our DFT code", "energy_above_hull_meV_per_atom": 80, "magnetic_order": "none"}, "run_times": {"this_property": ["Our DFT code, r²SCAN single point with Bader charges (9 atoms, 972 k-points): 52 s on 4 vCPUs (AMD EPYC)."]}}